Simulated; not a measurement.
{"formula": "Ba2CuO2Br", "space_group": "R-3m", "property": "band gap", "method": {"name": "HSE06, without phonons or spin–orbit coupling, but for the values that name the coupling", "program": "dft", "known_error": "In our tests on 80 compounds of Cu or Ag, HSE06 missed the measured gap by 0.35 eV on average, and was usually too narrow."}, "notes": ["Coordinates of k are in the reciprocal axes of the conventional cell."], "values": {"band_gap_eV": 3.82, "gap_type": "direct", "valence_top_at": "zone-boundary point k = (0.5, 0, 0.5)", "conduction_bottom_at": "zone-boundary point k = (0.5, 0, 0.5)", "least_direct_gap_eV": 3.82, "band_gap_with_spin_orbit_eV": 3.81}, "structure": {"cell": {"a": 4.287, "c": 29.032}, "sites": [["Ba", "6c", 0, 0, 0.2484], ["Cu", "3a", 0, 0, 0], ["O", "6c", 0, 0, 0.0615], ["Br", "3b", 0, 0, 0.5]], "relaxed_in": "r²SCAN+rVV10", "starting_structure": "a measured one from the Crystallography Open Database"}, "ground_state": {"method": "r²SCAN+rVV10", "program": "dft", "energy_above_hull_meV_per_atom": 0, "band_gap_eV": 2.49, "magnetic_order": "none"}, "notes_on_the_results": {"notes": ["The gap with spin–orbit coupling is HSE06's, less the 0.01 eV that the coupling takes from the gap in r²SCAN on this structure."]}, "run_times": {"this_property": ["HSE06 single point with band energies (6 atoms, 64 k-points, bands at 3 k-points): 13 s on 16 vCPUs (AMD EPYC).", "r²SCAN single point, 2 runs (6 atoms): 7 s (64 k-points) and 11 s (338 k-points) on 4 vCPUs (AMD EPYC).", "r²SCAN single point with band energies, 2 runs (6 atoms, 64 k-points): 8 s (bands at 26 k-points) and 12 s (bands at 60 k-points) on 4 vCPUs (AMD EPYC).", "r²SCAN+SOC single point with band energies (6 atoms, 64 k-points, with a search for the band edges over many further k-points): 10 s on 16 vCPUs (AMD EPYC).", "Together these used 8.7 vCPU-minutes.", "Of these, the runs added for a study of the band edges with spin–orbit coupling (methods run: r²SCAN, r²SCAN+SOC) used 5.2 vCPU-minutes.", "A calculation may also rest on runs that weren't added for it."]}}